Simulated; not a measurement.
{"material": "Ge₀.₉₆₈₇₅Sn₀.₀₃₁₂₅/Si₀.₂₈₁₂₅Ge₀.₇₁₈₇₅ on Si₀.₂₅Ge₀.₇₅(001)", "family": "junctions of silicon, germanium and tin", "design": {"substrate": "Si0.25Ge0.75", "face": "001", "first": "Ge0.96875Sn0.03125", "second": "Si0.28125Ge0.71875"}, "junction": "Ge₀.₉₆₈₇₅Sn₀.₀₃₁₂₅/Si₀.₂₈₁₂₅Ge₀.₇₁₈₇₅ on Si₀.₂₅Ge₀.₇₅(001)", "substrate": "Si0.25Ge0.75", "face": "001", "method": "VASP. Each layer is strained to the substrate's lattice and relaxed in r²SCAN+rVV10. Its band edges are HSE06's, plus the shift that spin–orbit coupling gives the valence edge in r²SCAN. A superlattice of the two, relaxed in r²SCAN, lines them up. An alloy's conduction edge is the centre of its lowest unfolded valley. Its valence edge comes from the centre of its cell's three top levels, split again by the standard three-band formula, with its parents' calculated splitting under this strain and the cell's own strength of spin–orbit coupling.", "check_against_measurements": {"summary": "Against 19 measured junctions on (001), the barrier for holes missed by 0.10 eV on average, which passed narrowly. Most were measured by only one laboratory each, 17 have pure silicon as one side, and only three differ in tin, by up to 10%. The four barriers for electrons all join silicon to alloys with at most 35% germanium, so those in germanium-rich or tin alloys are unchecked, as are junctions of germanium with its tin alloys, the (110) face and the gaps.", "properties": {"barrier for holes": {"bar": "met", "least_change_taken_as_resolved": "0.2 eV"}, "barrier for electrons": {"bar": "missed, with only four measured junctions against the six needed, though those were 0.05 eV off on average", "least_change_taken_as_resolved": "0.2 eV"}}}, "limits": "The atoms are at rest and the interfaces abrupt. Each layer is taken as coherent and uniform, whether or not it could be grown so. This method's gaps are mostly too small, by up to about 0.3 eV in cubic III–V compounds, 0.5 in cubic II–VI ones and 0.9 in ZnO, so it can close a narrow gap that is really open. Against the centre of the top levels in cells of 256 atoms, in r²SCAN without spin–orbit coupling, an alloy's valence edge was mostly within 0.04 eV, but up to 0.12 too low in alloys of very unlike anions, whose highest, partly localised level lay up to 0.18 above it. The small cell also mixes the valleys, so the conduction edge can lie 0.3 eV above the cell's lowest level, and is then uncertain by about 0.1.", "definition": "A barrier is the step in energy that a carrier meets in passing from the first layer into the second, as the mean of the superlattice's two interfaces. For electrons it is the second layer's conduction edge less the first's, and for holes the first layer's valence edge less the second's.", "barriers_eV": {"HSE06": {"electrons": -0.022, "holes": 0.316}, "HSE06 with spin–orbit coupling": {"electrons": -0.022, "holes": 0.348}}, "alignment_as_calculated": "of type II, with electrons in the second layer and holes in the first, whose edges lie 0.57 eV apart, though its smaller barrier is near enough to zero for the method's error to change the type", "first_layer": {"material": "Ge0.96875Sn0.03125", "cell": "one special quasirandom structure of 32 atoms", "unstrained_a_by_Vegards_law_A": 5.678, "mean_strain_in_plane_percent": -1.44, "strain_along_growth_axis_percent": 1.17, "mean_tensile_stress_in_plane_GPa": -2.2, "mean_bond_lengths_A": {"Ge–Ge": 2.438, "Ge–Sn": 2.559}, "band_gap_eV": {"HSE06": 0.693, "HSE06 with spin–orbit coupling": 0.591}, "HSE06_valleys_above_conduction_edge_eV": {"L": [0.0, 0.0, 0.0, 0.0], "Γ": [0.12], "Δ": [0.15, 0.15, 0.39], "X": [0.31, 0.31, 0.53]}, "splitting_of_top_two_valence_bands_from_its_parents_under_this_strain_eV": 0.108, "small_cells_own_highest_level_above_the_valence_edge_eV": 0.006, "structure_before_relaxing": {"cell_A": [[7.914, 0.0, 0.0], [0.0, 7.914, 0.0], [0.0, 0.0, 11.512]], "symbols": ["Ge", "Ge", "Ge", "Ge", "Ge", "Ge", "Ge", "Ge", "Ge", "Ge", "Ge", "Ge", "Ge", "Ge", "Ge", "Ge", "Ge", "Ge", "Ge", "Ge", "Ge", "Ge", "Ge", "Ge", "Ge", "Ge", "Ge", "Ge", "Ge", "Sn", "Ge", "Ge"], "positions_A": [[0.0, 0.0, 0.72], [1.978, 0.0, 2.159], [1.978, 1.978, 3.598], [0.0, 1.978, 5.037], [0.0, 0.0, 6.476], [1.978, 0.0, 7.915], [1.978, 1.978, 9.354], [0.0, 1.978, 10.793], [0.0, 3.957, 0.72], [1.978, 3.957, 2.159], [1.978, 5.935, 3.598], [0.0, 5.935, 5.037], [0.0, 3.957, 6.476], [1.978, 3.957, 7.915], [1.978, 5.935, 9.354], [0.0, 5.935, 10.793], [3.957, 0.0, 0.72], [5.935, 0.0, 2.159], [5.935, 1.978, 3.598], [3.957, 1.978, 5.037], [3.957, 0.0, 6.476], [5.935, 0.0, 7.915], [5.935, 1.978, 9.354], [3.957, 1.978, 10.793], [3.957, 3.957, 0.72], [5.935, 3.957, 2.159], [5.935, 5.935, 3.598], [3.957, 5.935, 5.037], [3.957, 3.957, 6.476], [5.935, 3.957, 7.915], [5.935, 5.935, 9.354], [3.957, 5.935, 10.793]]}, "structure_after_relaxing": {"cell_A": [[7.914, 0.0, 0.0], [0.0, 7.914, 0.0], [0.0, 0.0, 11.489]], "symbols": ["Ge", "Ge", "Ge", "Ge", "Ge", "Ge", "Ge", "Ge", "Ge", "Ge", "Ge", "Ge", "Ge", "Ge", "Ge", "Ge", "Ge", "Ge", "Ge", "Ge", "Ge", "Ge", "Ge", "Ge", "Ge", "Ge", "Ge", "Ge", "Ge", "Sn", "Ge", "Ge"], "positions_A": [[0.017, -0.0, 0.74], [1.978, -0.0, 2.154], [1.978, 1.961, 3.568], [0.015, 1.961, 5.003], [-0.0, 0.0, 6.467], [1.978, 0.0, 7.898], [1.978, 1.979, 9.33], [0.018, 1.963, 10.794], [0.001, 3.957, 0.72], [1.978, 3.957, 2.155], [1.978, 5.953, 3.568], [0.015, 5.953, 5.003], [0.083, 3.957, 6.382], [1.978, 3.957, 7.888], [1.978, 5.935, 9.33], [0.018, 5.951, 10.794], [3.94, -0.0, 0.74], [5.935, 0.0, 2.153], [5.935, 1.978, 3.588], [3.942, 1.961, 5.003], [3.957, 0.0, 6.467], [5.935, -0.0, 7.909], [5.935, 1.895, 9.415], [3.939, 1.963, 10.794], [3.956, 3.957, 0.72], [5.935, 3.957, 2.154], [5.935, 5.936, 3.588], [3.942, 5.953, 5.003], [3.874, 3.957, 6.382], [5.935, 3.957, 7.898], [5.935, 6.019, 9.415], [3.939, 5.951, 10.794]]}}, "second_layer": {"material": "Si0.28125Ge0.71875", "cell": "one special quasirandom structure of 32 atoms", "unstrained_a_by_Vegards_law_A": 5.589, "mean_strain_in_plane_percent": 0.13, "strain_along_growth_axis_percent": -0.29, "mean_tensile_stress_in_plane_GPa": 0.4, "mean_bond_lengths_A": {"Ge–Ge": 2.442, "Si–Ge": 2.402, "Si–Si": 2.368}, "band_gap_eV": {"HSE06": 0.987, "HSE06 with spin–orbit coupling": 0.917}, "HSE06_valleys_above_conduction_edge_eV": {"Δ": [0.07, 0.06, 0.0], "X": [0.2, 0.16, 0.09], "L": [0.17, 0.17, 0.14, 0.16], "Γ": [0.79]}, "splitting_of_top_two_valence_bands_from_its_parents_under_this_strain_eV": 0.011, "small_cells_own_highest_level_above_the_valence_edge_eV": 0.002, "structure_before_relaxing": {"cell_A": [[7.914, 0.0, 0.0], [0.0, 7.914, 0.0], [0.0, 0.0, 11.165]], "symbols": ["Si", "Si", "Si", "Ge", "Ge", "Si", "Ge", "Ge", "Ge", "Ge", "Ge", "Si", "Ge", "Ge", "Ge", "Si", "Ge", "Si", "Ge", "Ge", "Ge", "Ge", "Ge", "Ge", "Si", "Ge", "Ge", "Ge", "Ge", "Ge", "Ge", "Si"], "positions_A": [[0.0, 0.0, 0.698], [1.978, 0.0, 2.093], [1.978, 1.978, 3.489], [0.0, 1.978, 4.885], [0.0, 0.0, 6.28], [1.978, 0.0, 7.676], [1.978, 1.978, 9.071], [0.0, 1.978, 10.467], [0.0, 3.957, 0.698], [1.978, 3.957, 2.093], [1.978, 5.935, 3.489], [0.0, 5.935, 4.885], [0.0, 3.957, 6.28], [1.978, 3.957, 7.676], [1.978, 5.935, 9.071], [0.0, 5.935, 10.467], [3.957, 0.0, 0.698], [5.935, 0.0, 2.093], [5.935, 1.978, 3.489], [3.957, 1.978, 4.885], [3.957, 0.0, 6.28], [5.935, 0.0, 7.676], [5.935, 1.978, 9.071], [3.957, 1.978, 10.467], [3.957, 3.957, 0.698], [5.935, 3.957, 2.093], [5.935, 5.935, 3.489], [3.957, 5.935, 4.885], [3.957, 3.957, 6.28], [5.935, 3.957, 7.676], [5.935, 5.935, 9.071], [3.957, 5.935, 10.467]]}, "structure_after_relaxing": {"cell_A": [[7.914, 0.0, 0.0], [0.0, 7.914, 0.0], [0.0, 0.0, 11.145]], "symbols": ["Si", "Si", "Si", "Ge", "Ge", "Si", "Ge", "Ge", "Ge", "Ge", "Ge", "Si", "Ge", "Ge", "Ge", "Si", "Ge", "Si", "Ge", "Ge", "Ge", "Ge", "Ge", "Ge", "Si", "Ge", "Ge", "Ge", "Ge", "Ge", "Ge", "Si"], "positions_A": [[0.004, -0.022, 0.724], [1.951, 0.013, 2.084], [1.977, 1.952, 3.439], [0.03, 1.969, 4.843], [0.031, -0.029, 6.27], [1.979, -0.013, 7.675], [1.974, 1.949, 9.043], [0.004, 1.942, 10.475], [0.009, 3.98, 0.674], [2.001, 3.941, 2.084], [1.952, 5.961, 3.471], [0.005, 5.942, 4.864], [0.004, 3.984, 6.234], [1.969, 3.97, 7.673], [1.979, 5.967, 9.096], [0.009, 5.971, 10.481], [3.953, -0.026, 0.73], [5.963, -0.01, 2.064], [5.936, 1.948, 3.443], [3.927, 1.96, 4.843], [3.927, -0.002, 6.293], [5.936, -0.009, 7.669], [5.94, 1.974, 9.066], [3.952, 1.995, 10.474], [3.948, 3.984, 0.682], [5.914, 3.97, 2.062], [5.963, 5.968, 3.478], [3.953, 5.952, 4.864], [3.952, 3.957, 6.257], [5.944, 3.966, 7.668], [5.935, 5.94, 9.119], [3.948, 5.923, 10.481]]}}, "superlattice_before_relaxing": {"cell_A": [[7.914, 0.0, 0.0], [0.0, 7.914, 0.0], [0.0, 0.0, 33.951]], "symbols": ["Ge", "Ge", "Ge", "Ge", "Ge", "Ge", "Ge", "Ge", "Ge", "Ge", "Ge", "Ge", "Ge", "Ge", "Ge", "Ge", "Ge", "Ge", "Ge", "Ge", "Ge", "Ge", "Ge", "Ge", "Ge", "Ge", "Ge", "Ge", "Ge", "Sn", "Ge", "Ge", "Ge", "Ge", "Ge", "Ge", "Ge", "Ge", "Ge", "Ge", "Ge", "Ge", "Ge", "Ge", "Ge", "Ge", "Ge", "Ge", "Si", "Si", "Si", "Ge", "Ge", "Si", "Ge", "Ge", "Ge", "Ge", "Ge", "Si", "Ge", "Ge", "Ge", "Si", "Ge", "Si", "Ge", "Ge", "Ge", "Ge", "Ge", "Ge", "Si", "Ge", "Ge", "Ge", "Ge", "Ge", "Ge", "Si", "Si", "Si", "Si", "Ge", "Ge", "Ge", "Ge", "Si", "Ge", "Si", "Ge", "Ge", "Si", "Ge", "Ge", "Ge"], "positions_A": [[0.017, 0.0, 0.74], [1.978, 7.914, 2.154], [1.978, 1.961, 3.568], [0.015, 1.961, 5.003], [7.914, 0.0, 6.467], [1.978, 0.0, 7.898], [1.978, 1.979, 9.33], [0.018, 1.963, 10.794], [0.001, 3.957, 0.72], [1.978, 3.957, 2.155], [1.978, 5.953, 3.568], [0.015, 5.953, 5.003], [0.083, 3.957, 6.382], [1.978, 3.957, 7.888], [1.978, 5.935, 9.33], [0.018, 5.951, 10.794], [3.94, 0.0, 0.74], [5.935, 0.0, 2.153], [5.935, 1.978, 3.588], [3.942, 1.961, 5.003], [3.957, 0.0, 6.467], [5.935, 7.914, 7.909], [5.935, 1.895, 9.415], [3.939, 1.963, 10.794], [3.956, 3.957, 0.72], [5.935, 3.957, 2.154], [5.935, 5.936, 3.588], [3.942, 5.953, 5.003], [3.874, 3.957, 6.382], [5.935, 3.957, 7.898], [5.935, 6.019, 9.415], [3.939, 5.951, 10.794], [0.017, 0.0, 12.229], [1.978, 7.914, 13.643], [1.978, 1.961, 15.056], [0.015, 1.961, 16.491], [0.001, 3.957, 12.208], [1.978, 3.957, 13.644], [1.978, 5.953, 15.056], [0.015, 5.953, 16.491], [3.94, 0.0, 12.229], [5.935, 0.0, 13.642], [5.935, 1.978, 15.077], [3.942, 1.961, 16.491], [3.956, 3.957, 12.208], [5.935, 3.957, 13.643], [5.935, 5.936, 15.077], [3.942, 5.953, 16.491], [0.004, 7.892, 17.956], [1.951, 0.013, 19.317], [1.977, 1.952, 20.672], [0.03, 1.969, 22.076], [0.031, 7.885, 23.503], [1.979, 7.901, 24.908], [1.974, 1.949, 26.276], [0.004, 1.942, 27.708], [0.009, 3.98, 17.907], [2.001, 3.941, 19.317], [1.952, 5.961, 20.704], [0.005, 5.942, 22.097], [0.004, 3.984, 23.467], [1.969, 3.97, 24.906], [1.979, 5.967, 26.329], [0.009, 5.971, 27.714], [3.953, 7.888, 17.962], [5.963, 7.903, 19.296], [5.936, 1.948, 20.676], [3.927, 1.96, 22.075], [3.927, 7.912, 23.526], [5.936, 7.904, 24.902], [5.94, 1.974, 26.299], [3.952, 1.995, 27.706], [3.948, 3.984, 17.914], [5.914, 3.97, 19.295], [5.963, 5.968, 20.71], [3.953, 5.952, 22.097], [3.952, 3.957, 23.489], [5.944, 3.966, 24.901], [5.935, 5.94, 26.352], [3.948, 5.923, 27.714], [0.004, 7.892, 29.102], [1.951, 0.013, 30.462], [1.977, 1.952, 31.817], [0.03, 1.969, 33.221], [0.009, 3.98, 29.052], [2.001, 3.941, 30.462], [1.952, 5.961, 31.849], [0.005, 5.942, 33.242], [3.953, 7.888, 29.108], [5.963, 7.903, 30.442], [5.936, 1.948, 31.821], [3.927, 1.96, 33.221], [3.948, 3.984, 29.06], [5.914, 3.97, 30.44], [5.963, 5.968, 31.856], [3.953, 5.952, 33.242]]}, "superlattice_after_relaxing": {"cell_A": [[7.914, 0.0, 0.0], [0.0, 7.914, 0.0], [0.0, 0.0, 33.951]], "symbols": ["Ge", "Ge", "Ge", "Ge", "Ge", "Ge", "Ge", "Ge", "Ge", "Ge", "Ge", "Ge", "Ge", "Ge", "Ge", "Ge", "Ge", "Ge", "Ge", "Ge", "Ge", "Ge", "Ge", "Ge", "Ge", "Ge", "Ge", "Ge", "Ge", "Sn", "Ge", "Ge", "Ge", "Ge", "Ge", "Ge", "Ge", "Ge", "Ge", "Ge", "Ge", "Ge", "Ge", "Ge", "Ge", "Ge", "Ge", "Ge", "Si", "Si", "Si", "Ge", "Ge", "Si", "Ge", "Ge", "Ge", "Ge", "Ge", "Si", "Ge", "Ge", "Ge", "Si", "Ge", "Si", "Ge", "Ge", "Ge", "Ge", "Ge", "Ge", "Si", "Ge", "Ge", "Ge", "Ge", "Ge", "Ge", "Si", "Si", "Si", "Si", "Ge", "Ge", "Ge", "Ge", "Si", "Ge", "Si", "Ge", "Ge", "Si", "Ge", "Ge", "Ge"], "positions_A": [[-0.007, -0.021, 0.69], [1.97, 7.912, 2.111], [1.971, 1.954, 3.546], [0.019, 1.959, 5.001], [7.914, -0.002, 6.467], [1.98, -0.001, 7.898], [1.979, 1.978, 9.332], [0.021, 1.958, 10.804], [0.003, 3.977, 0.702], [1.975, 3.959, 2.147], [1.978, 5.96, 3.551], [0.017, 5.954, 4.995], [0.085, 3.958, 6.379], [1.979, 3.957, 7.886], [1.979, 5.935, 9.331], [0.022, 5.955, 10.803], [3.965, 0.009, 0.729], [5.945, 0.005, 2.151], [5.943, 1.979, 3.586], [3.938, 1.958, 4.988], [3.957, 0.001, 6.462], [5.934, 7.914, 7.911], [5.935, 1.893, 9.423], [3.936, 1.963, 10.804], [3.954, 3.948, 0.714], [5.939, 3.951, 2.142], [5.936, 5.934, 3.578], [3.94, 5.955, 4.993], [3.872, 3.955, 6.373], [5.935, 3.956, 7.9], [5.935, 6.021, 9.422], [3.936, 5.951, 10.802], [0.027, -0.001, 12.254], [1.986, 7.914, 13.69], [1.982, 1.983, 15.095], [-0.006, 1.946, 16.507], [0.001, 3.957, 12.212], [1.973, 3.956, 13.654], [1.979, 5.931, 15.093], [0.002, 5.968, 16.52], [3.93, -0.001, 12.242], [5.928, -0.003, 13.644], [5.932, 1.973, 15.075], [3.963, 2.001, 16.521], [3.956, 3.958, 12.221], [5.941, 3.959, 13.652], [5.935, 5.941, 15.086], [3.955, 5.912, 16.521], [0.002, 7.921, 17.929], [1.948, 0.024, 19.293], [1.977, 1.95, 20.663], [0.032, 1.968, 22.07], [0.033, 7.882, 23.496], [1.978, 7.899, 24.905], [1.974, 1.948, 26.274], [0.006, 1.94, 27.713], [-0.002, 3.95, 17.893], [2.001, 3.931, 19.294], [1.949, 5.963, 20.675], [0.006, 5.945, 22.079], [0.005, 3.987, 23.457], [1.969, 3.974, 24.903], [1.978, 5.97, 26.332], [0.01, 5.974, 27.719], [3.954, 7.914, 17.941], [5.966, 7.912, 19.274], [5.936, 1.944, 20.673], [3.924, 1.959, 22.069], [3.924, 7.91, 23.519], [5.935, 7.902, 24.899], [5.94, 1.975, 26.298], [3.951, 1.993, 27.712], [3.958, 3.957, 17.904], [5.913, 3.96, 19.289], [5.965, 5.972, 20.689], [3.951, 5.954, 22.078], [3.952, 3.96, 23.481], [5.945, 3.97, 24.897], [5.935, 5.941, 26.356], [3.946, 5.925, 27.719], [0.005, 7.89, 29.112], [1.949, 0.012, 30.479], [1.977, 1.952, 31.83], [0.023, 1.98, 33.227], [0.013, 3.982, 29.056], [2.002, 3.944, 30.476], [1.951, 5.963, 31.876], [-0.004, 5.933, 33.266], [3.952, 7.886, 29.12], [5.965, 7.901, 30.453], [5.936, 1.958, 31.818], [3.934, 1.966, 33.227], [3.944, 3.986, 29.062], [5.912, 3.973, 30.433], [5.964, 5.959, 31.864], [3.962, 5.947, 33.267]]}, "run_times": ["r²SCAN+rVV10 relaxation of a strained layer in VASP, 2 runs (32 atoms): 1,585 to 2,323 s each on 16 vCPUs (AMD EPYC, Intel Xeon).", "r²SCAN and HSE06 levels of a strained layer in VASP, 2 runs (32 atoms): 3,224 to 3,648 s each on 16 vCPUs (AMD EPYC).", "r²SCAN levels of a strained layer, without and with spin–orbit coupling, in VASP, 2 runs (32 atoms): 714 to 929 s each on 16 vCPUs (Intel Xeon).", "r²SCAN relaxation of the superlattice in VASP (96 atoms): 793 s on 60 vCPUs (Intel Xeon)."]}